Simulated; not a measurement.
{"material": "amorphous SiO₂/largely crystalline HfO₂ with an oxide layer of 75% Dy and 25% Sr", "family": "dipole layers between amorphous silica and largely crystalline hafnia", "design": {"dopant": "Dy", "codopant": "Sr", "share": 25}, "added_cations_1e14_per_cm2": {"Dy": 5.44, "Sr": 1.81}, "method": "Learned potentials made this structure. NEP89 quenched the two films, and PET-MAD relaxed them, and then, with every mass set to 25 u, melted the middle of the stack at 5000 K, held it at 3200 K for 4.5 ps, cooled it to 1400 K in 9 ps and then to 100 K, and relaxed it. r²SCAN in our DFT code at 500 eV (PAW, Γ point, dipole correction) then relaxed it for up to 12 steps, towards 0.12 eV/Å. Atoms tagged 0 stayed where the potentials put them, and those tagged 2 moved as one body. The undoped stacks' and crystalline oxides' values were calculated beforehand in our DFT code, with the same PAW files. A threshold shift is the vacuum step of a blank, which is the same stack with a layer of HfO₂, less this stack's. The learned potential is poor for open 4f shells, so it melted Y in place of Dy, and only the DFT relaxation tells the two apart. There Dy is trivalent, with its 4f electrons held in the core, so their levels are left out of the gap.", "check_against_measurements": {"summary": "This method missed its check against measured shifts twice. At first, against the stack with no layer, only three of La, Al, Y, Mg and Sc had the right sign, where four were asked. The blank was brought in after that, and Ti, Ta, Sr and three lanthanides were tried, the last with Y standing in for them in the melt. Differences between layers were then 0.32 V off (root mean square), where 0.25 was allowed and predicting no change gives 0.44. Against the blank, ten of the 11 shifts were too negative, and two of the three measured as positive weren't reproduced. The most negative shift was about twice the largest reported for it, and for the four new elements with negative measured shifts, differences were no better than predicting none. So the check supports a large change's direction, and not its size. Most measured doses are unknown, and two values are inferred from abstracts. The other elements, and the gap, thickness and energy, are unchecked.", "properties": {"threshold shift": {"bar": "missed, with differences between layers 0.32 V off, where 0.25 was allowed and predicting no change gives 0.44, and two of three measured positive shifts not reproduced", "least_change_taken_as_resolved": "0.75 V"}}}, "limits": "There is no silicon channel, gate metal or fixed charge, and the layer was put at the interface by hand. The potentials have no explicit long-range electrostatics. PET-MAD's energies favour large dipoles more than r²SCAN's do, so it probably exaggerates differences between layers. The slab's free faces can set its gap. The melt's height is fixed by an assumed volume for each oxide, which the added thickness mostly repeats.", "caution": "Some of these results are doubtful; see the notes after them.", "zero_of_the_shifts": "The blank only adds HfO₂ to HfO₂, which should shift nothing, yet its vacuum step lies 0.26 ± 0.05 V from that of the stack with no layer, for an unknown cause. So the zero of these shifts is unsure by about that much, and those from the blank were mostly more negative than the measured ones.", "cells": 128, "threshold_shift_V": {"mean": -0.654, "standard_error": 0.077}, "added_thickness_angstrom": {"mean": 2.534, "standard_error": 0.024}, "slab_gap_r2SCAN_plus_HSE06_opening_eV": {"mean": 4.885, "standard_error": 0.042}, "energy_per_cation_from_crystalline_oxide_eV": {"mean": -0.323, "standard_error": 0.027}, "single_cells_shifts_V": [-0.07, -0.73, -1.02, -0.68, 0.05, -0.54, -0.53, -1.69, -0.82, -0.69, -0.6, -0.71, -0.19, -0.92, -1.26, -1.26, -0.54, -1.45, 0.38, -1.35, -0.15, 0.5, -1.52, -1.21, 1.0, -1.19, -0.75, -0.03, 0.66, 0.08, 0.58, -1.31, -0.33, -0.98, 2.0, -0.76, -1.21, -1.57, -0.39, -1.17, -0.05, 0.14, -1.02, -1.04, 0.25, 0.66, -2.33, -0.42, -1.09, -0.31, -0.51, -1.19, -0.35, -0.28, -0.5, -0.66, -1.91, -1.95, 0.1, -0.04, -0.81, -2.11, -2.57, -0.69, -1.11, -1.41, 0.56, -0.84, -1.32, 0.24, -1.0, -0.74, 1.28, -0.68, -1.26, -1.99, -1.15, 0.22, -0.56, -0.44, -0.08, -0.83, -1.69, -0.69, -0.08, -1.26, -2.53, -0.81, -1.21, 1.29, 0.38, -1.83, 0.69, -0.76, -0.45, -0.49, -2.45, -0.91, -3.6, -1.74, -0.59, 0.3, 0.27, 0.23, 0.04, -1.48, -0.28, -0.32, 0.05, -0.31, -0.74, -1.92, -0.44, 0.39, -1.29, -0.7, -0.89, -0.91, -0.68, 0.32, -1.75, 1.07, -0.0, -0.21, -1.01, -2.42, -0.23, 0.06], "report": "Means over 128 cells, each ± its standard error. Learned potentials melted, quenched and relaxed them, and r²SCAN relaxed their middles further.\nThreshold shift from the blank: −0.65 ± 0.08 V. Single cells scatter by 0.88 V, with quartiles of −1.20, −0.69 and −0.06 V.\nThat is a dipole of −0.24 ± 0.03 D for each added cation, counted positive where the hafnia's side is positive.\nFrom the stack with no layer, the shift would be −0.39 ± 0.08 V. The check against measurements didn't settle which zero is better.\nFormal ionic charges on the same atoms, with no electronic screening, would give −0.68 ± 0.28 V from the blank.\nIn 4 of the cells, HSE06 at fixed atoms moves the shift by −0.00 ± 0.01 V. That isn't included.\nMeasured with Dy alone, in other stacks: about −0.25 V from a 1 nm cap, of which an unknown share reached the interface (Van Elshocht et al., Journal of Vacuum Science and Technology B 27, 209, 2009).\nMeasured with Sr alone, in other stacks: the most negative of five caps of unknown dose (Kirsch et al., Applied Physics Letters, 2008), whose shifts were 0.25 to 0.6 V in size (Sivasubramani et al., VLSI Symposium 2007).\nDy: effective coordination number 5.2, with Dy–O bonds of 2.26 Å. Of its oxygens, 48% also bind Si and 56% Hf. Its depths have a standard deviation of 1.9 Å.\nSr: effective coordination number 5.3, with Sr–O bonds of 2.54 Å. Of its oxygens, 54% also bind Si and 51% Hf. Its depths have a standard deviation of 2.2 Å.\nAgainst the stack with no layer, Si–O–Si bridges change by −2.5 ± 0.2 a cell, and oxygens on just one Si by +5.2 ± 0.4. Against the blank, whose HfO₂ itself opens about two bridges, they change by −0.5 ± 0.2 and +1.1 ± 0.4.\nThickness added to the stack with no layer: +2.53 ± 0.02 Å. The melt was held 2.67 Å taller, by an assumed 36.8 Å³ for each added cation with its oxygen, so this thickness mostly repeats an input.\nGap of the whole slab: 4.88 ± 0.04 eV, against 5.09 in the blank. It is r²SCAN's mean of 3.86 eV, plus the 1.03 eV that HSE06 adds in 4 of the cells.\nIn r²SCAN the highest filled state lies 95% on O, with 28% in the two unmelted outer layers. In r²SCAN the lowest empty state lies 51% on O, 34% on Hf, 7% on Si, 5% on Dy, with 54% in the two unmelted outer layers. A state's shares are as our DFT code divides it among the atoms, and another division would give other shares.\nEnergy to take in a cation from Dy₂O₃ (space group 206, relaxed in r²SCAN in VASP) and SrO (space group 225, relaxed in r²SCAN in VASP): −0.32 ± 0.03 eV. It includes what the fast quench leaves in the glass.\nThe learned potential is poor for open 4f shells, so it melted Y in place of Dy, and only the DFT relaxation tells the two apart. There Dy is trivalent, with its 4f electrons held in the core, so their levels are left out of the gap.\nr²SCAN's root mean square force on the melted atoms was 0.21 eV/Å before it relaxed them. The largest force left in a cell has a median of 0.11 eV/Å, and is at most 2.13.", "notes_on_the_results": {"known_limit": "Where our DFT code holds a lanthanide's 4f shell in the core, it uses pslibrary's PAW files with an added f projector. That projector was set by agreement with VASP, so a repeat in VASP isn't wholly independent. "}, "run_times": ["melt and quench of 2 cells with the learned potential PET-MAD, 64 runs (163 atoms): 3,008 to 5,317 s each on 4 vCPUs (AMD EPYC, Intel Xeon).", "r²SCAN relaxation in our DFT code, 128 runs (163 atoms): 132 to 800 s each on 16 vCPUs (AMD EPYC, Intel Xeon).", "HSE06 single point in our DFT code, 4 runs (163 atoms): 485 to 1,202 s each on 16 vCPUs (AMD EPYC, Intel Xeon)."]}